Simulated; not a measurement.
{"material": "amorphous Si₀.₉Ba₀.₁O₁.₉ on GaN", "family": "amorphous insulators on GaN and silicon carbide", "design": {"channel": "GaN", "host": "Si", "guest": "Ba", "share": 0.1, "nitrogen": 0}, "what": "one cell of amorphous Si₀.₉Ba₀.₁O₁.₉", "formula": "Ba4O74Si35", "method": "Quenched from the melt with the learned potential PET-MAD, which also gave the vibrations, and relaxed with its cell in r²SCAN (our DFT code). The gap with vibrations is from one snapshot, so its difference from the gap at rest is noisy. A gap is at Γ. It passes over one filled level for every 20 anions, and up to as many empty ones that are spread over fewer than ten atoms. The optical permittivity is from r²SCAN in VASP.", "check_against_measurements": {"summary": "Barriers for holes were compared with 18 photoemission values from three groups, mostly of simple oxides on GaN. A change of insulator within one group's values was 0.63 eV off, against 1.03 eV for predicting no change, but among the metal oxides alone it was hardly better than predicting no change. Barriers for electrons failed the same check (1.6 eV off, no better than no change), and oxynitrides, the interface's own dipole and the other properties are unchecked.", "properties": {"barrier for holes": {"bar": "missed, with an error in a change of 0.63 eV, where 0.5 was allowed and predicting no change gives 1.03", "least_change_taken_as_resolved": "0.65 eV"}}, "failed": {"barrier for electrons": "an error in a change of 1.63 eV, against a bar of 0.50 and 1.60 for predicting no change"}}, "known_limit": "Against 12 measured cases on GaN and SiC, ten of this method's conduction edges were within about 0.8 eV, as often high as low. MgO's was about 3 eV too low, and that of an oxide of Al and Ti 1.5 eV too high. So a change in the barrier for electrons between insulators was no better than predicting none.", "caveats": ["By our own rule, a cell is partly crystallised if its cations' strongest Bragg peak is over half a perfect crystal's. Glassy ones have 0.15 to 0.4 of it, and some lie between.", "The hybrid's gaps of these glasses can miss those of real films by about 2 eV either way. Silica's is 9.9 eV against a measured 8.9 (Afanas'ev and Stesmans, 2000), and MgO's barriers on GaN are 2.3 eV for holes and 0.1 for electrons, against a measured 1.2 and 2.8 (Supardan and colleagues, 2019)."], "quench_ps": 13.8, "partly_crystallised": false, "density_g_cm3": 2.514, "optical_permittivity_zz": 2.192, "gap_ev": {"r2scan": 4.566, "hse06": 5.546, "dielectric_dependent_pbe0": 8.275, "dielectric_dependent_pbe0_with_vibrations": 8.024}, "cations": {"Ba": {"anions_around": 5.25, "median_bond_angstrom": 2.696}, "Si": {"anions_around": 4.0, "median_bond_angstrom": 1.621}}, "largest_force_left_ev_angstrom": 0.049, "structure_from_learned_potential": {"lattice_angstrom": [[12.167, 0.0, 0.0], [0.0, 12.167, 0.0], [0.0, 0.0, 12.167]], "sites_fractional": [["O", 0.2427, 0.7165, 0.1002], ["O", 0.6728, 0.2661, 0.1826], ["O", 0.9614, 0.4594, 0.3232], ["Si", 0.8332, 0.9846, 0.7718], ["Si", 0.2879, 0.77, 0.4778], ["O", 0.9543, 0.7717, 0.5706], ["O", 0.2399, 0.3759, 0.8738], ["Si", 0.2226, 0.8585, 0.7204], ["Si", 0.3681, 0.687, 0.8088], ["O", 0.1343, 0.2364, 0.0134], ["Si", 0.3144, 0.1508, 0.5214], ["O", 0.1745, 0.0285, 0.9908], ["O", 0.0911, 0.871, 0.7113], ["Si", 0.7965, 0.2324, 0.154], ["Si", 0.4573, 0.9444, 0.4986], ["Si", 0.8027, 0.3306, 0.5975], ["Si", 0.9361, 0.3713, 0.8161], ["O", 0.5046, 0.599, 0.334], ["Si", 0.7212, 0.6492, 0.7283], ["O", 0.687, 0.3933, 0.5952], ["O", 0.0512, 0.3088, 0.8168], ["O", 0.6267, 0.5566, 0.7151], ["Si", 0.4002, 0.3615, 0.1584], ["Si", 0.4349, 0.2059, 0.961], ["O", 0.6505, 0.6189, 0.174], ["O", 0.7919, 0.1663, 0.037], ["O", 0.3324, 0.1758, 0.3896], ["Ba", 0.7102, 0.7356, 0.3507], ["O", 0.338, 0.5577, 0.7983], ["O", 0.3537, 0.649, 0.4934], ["O", 0.755, 0.6684, 0.8563], ["O", 0.3166, 0.5338, 0.0072], ["O", 0.8813, 0.3713, 0.6969], ["O", 0.3694, 0.0879, 0.9512], ["O", 0.1868, 0.7458, 0.4038], ["Si", 0.5646, 0.1914, 0.1608], ["Si", 0.9494, 0.6431, 0.6076], ["O", 0.8732, 0.0874, 0.8503], ["O", 0.21, 0.1656, 0.8257], ["O", 0.5058, 0.451, 0.1586], ["O", 0.9418, 0.4977, 0.8587], ["O", 0.3804, 0.039, 0.5471], ["Si", 0.256, 0.0557, 0.8871], ["O", 0.0205, 0.1178, 0.3793], ["O", 0.0436, 0.0886, 0.1552], ["O", 0.1406, 0.569, 0.8883], ["O", 0.2548, 0.753, 0.793], ["O", 0.3989, 0.0078, 0.2575], ["Si", 0.3438, 0.6604, 0.047], ["Si", 0.2984, 0.0873, 0.2916], ["O", 0.695, 0.2016, 0.8306], ["O", 0.827, 0.6205, 0.6563], ["O", 0.5129, 0.5018, 0.5277], ["O", 0.4607, 0.2517, 0.2153], ["O", 0.8605, 0.1579, 0.243], ["O", 0.2033, 0.0125, 0.3517], ["O", 0.9702, 0.5574, 0.5101], ["Ba", 0.8158, 0.5405, 0.059], ["Si", 0.9935, 0.1596, 0.257], ["O", 0.7134, 0.0201, 0.7229], ["Ba", 0.5928, 0.8077, 0.0437], ["O", 0.5586, 0.7062, 0.517], ["O", 0.8272, 0.875, 0.8467], ["Si", 0.1157, 0.0515, 0.4447], ["O", 0.7724, 0.2022, 0.6217], ["O", 0.5495, 0.9874, 0.4119], ["O", 0.6695, 0.7655, 0.6881], ["O", 0.4988, 0.3812, 0.6978], ["O", 0.5596, 0.1715, 0.664], ["O", 0.9094, 0.9637, 0.6663], ["O", 0.86, 0.3503, 0.153], ["Si", 0.8427, 0.7602, 0.9123], ["Si", 0.1584, 0.2721, 0.8862], ["Si", 0.4607, 0.2547, 0.7021], ["Si", 0.9787, 0.3955, 0.2068], ["O", 0.7815, 0.5571, 0.4022], ["O", 0.1822, 0.128, 0.5338], ["Si", 0.529, 0.5746, 0.201], ["Si", 0.0048, 0.8889, 0.6119], ["O", 0.2678, 0.8322, 0.5987], ["Si", 0.4763, 0.611, 0.4636], ["O", 0.8643, 0.3632, 0.4855], ["Si", 0.1522, 0.1224, 0.0852], ["O", 0.547, 0.1742, 0.0277], ["O", 0.2487, 0.1372, 0.1774], ["O", 0.2692, 0.9632, 0.7919], ["Si", 0.6825, 0.1491, 0.7067], ["Si", 0.581, 0.4602, 0.6332], ["O", 0.0426, 0.2827, 0.2385], ["Si", 0.804, 0.1881, 0.9072], ["O", 0.9643, 0.7056, 0.8947], ["O", 0.4481, 0.6575, 0.1323], ["O", 0.2998, 0.4147, 0.2178], ["O", 0.4088, 0.7147, 0.9349], ["O", 0.5954, 0.0742, 0.2143], ["O", 0.0183, 0.4871, 0.1244], ["O", 0.3887, 0.8503, 0.4341], ["Si", 0.5281, 0.9783, 0.2786], ["O", 0.36, 0.2365, 0.6144], ["O", 0.521, 0.8973, 0.6062], ["O", 0.4606, 0.7227, 0.7209], ["Si", 0.0253, 0.6019, 0.8367], ["Si", 0.2576, 0.5046, 0.8924], ["Ba", 0.1799, 0.5887, 0.2556], ["O", 0.8049, 0.7641, 0.0363], ["O", 0.0368, 0.622, 0.706], ["O", 0.0566, 0.952, 0.5087], ["Si", 0.8858, 0.4858, 0.4298], ["O", 0.3833, 0.3073, 0.0313], ["O", 0.4429, 0.2372, 0.8319], ["O", 0.8594, 0.3097, 0.905], ["O", 0.5733, 0.8639, 0.2348], ["Si", 0.5484, 0.7726, 0.6347]]}, "structure_after_r2scan": {"lattice_angstrom": [[12.845, -0.005, -0.401], [-0.005, 12.094, -0.383], [-0.401, -0.383, 11.575]], "sites_fractional": [["O", 0.2524, 0.7425, 0.1142], ["O", 0.6847, 0.2531, 0.2086], ["O", 0.9844, 0.4463, 0.3401], ["Si", 0.8452, 0.9825, 0.763], ["Si", 0.2912, 0.7576, 0.4627], ["O", 0.9482, 0.7786, 0.5496], ["O", 0.2233, 0.3817, 0.8827], ["Si", 0.2226, 0.8517, 0.7116], ["Si", 0.3539, 0.6819, 0.813], ["O", 0.1333, 0.2321, 0.0081], ["Si", 0.3156, 0.1478, 0.5278], ["O", 0.1787, 0.0253, 0.9692], ["O", 0.098, 0.8646, 0.6981], ["Si", 0.7972, 0.233, 0.1606], ["Si", 0.4439, 0.9382, 0.5159], ["Si", 0.793, 0.3287, 0.5755], ["Si", 0.9361, 0.369, 0.8117], ["O", 0.5296, 0.5952, 0.3411], ["Si", 0.7141, 0.662, 0.732], ["O", 0.6852, 0.3963, 0.5756], ["O", 0.0457, 0.305, 0.8055], ["O", 0.638, 0.5557, 0.7171], ["Si", 0.4191, 0.3687, 0.1653], ["Si", 0.4429, 0.1995, 0.9665], ["O", 0.643, 0.6348, 0.1679], ["O", 0.7778, 0.1787, 0.0294], ["O", 0.3347, 0.1666, 0.3925], ["Ba", 0.702, 0.7376, 0.3753], ["O", 0.3155, 0.5539, 0.799], ["O", 0.3584, 0.6382, 0.4694], ["O", 0.7795, 0.6649, 0.8547], ["O", 0.2987, 0.549, 0.0187], ["O", 0.8726, 0.3632, 0.6869], ["O", 0.3668, 0.0915, 0.9457], ["O", 0.1898, 0.7353, 0.3854], ["Si", 0.5717, 0.1923, 0.1859], ["Si", 0.9193, 0.6643, 0.6081], ["O", 0.8769, 0.0873, 0.854], ["O", 0.2101, 0.1701, 0.8131], ["O", 0.5167, 0.4561, 0.1467], ["O", 0.9431, 0.4974, 0.8601], ["O", 0.3653, 0.0307, 0.5604], ["Si", 0.2574, 0.0606, 0.8731], ["O", 0.0353, 0.1141, 0.3659], ["O", 0.0479, 0.0776, 0.1331], ["O", 0.1293, 0.5793, 0.8834], ["O", 0.2508, 0.7554, 0.797], ["O", 0.3978, 0.9987, 0.2554], ["Si", 0.3416, 0.676, 0.0607], ["Si", 0.2978, 0.0728, 0.2886], ["O", 0.7115, 0.2065, 0.8089], ["O", 0.7927, 0.6718, 0.628], ["O", 0.5049, 0.4949, 0.5337], ["O", 0.4814, 0.2698, 0.2348], ["O", 0.8732, 0.1493, 0.2297], ["O", 0.2079, 0.0014, 0.3466], ["O", 0.9369, 0.5557, 0.5273], ["Ba", 0.8209, 0.5628, 0.0953], ["Si", 0.9998, 0.1513, 0.2392], ["O", 0.7321, 0.0152, 0.6982], ["Ba", 0.5912, 0.8092, 0.0458], ["O", 0.552, 0.7022, 0.5371], ["O", 0.8461, 0.8697, 0.8331], ["Si", 0.1244, 0.0483, 0.4377], ["O", 0.7609, 0.1989, 0.5872], ["O", 0.5326, 0.9871, 0.4398], ["O", 0.6383, 0.7703, 0.7386], ["O", 0.5279, 0.3701, 0.7063], ["O", 0.5672, 0.1571, 0.6505], ["O", 0.9252, 0.9705, 0.6617], ["O", 0.8569, 0.3524, 0.1672], ["Si", 0.8485, 0.7702, 0.9236], ["Si", 0.1518, 0.2724, 0.8793], ["Si", 0.4821, 0.2455, 0.7032], ["Si", 0.9804, 0.3893, 0.2086], ["O", 0.8066, 0.5575, 0.3402], ["O", 0.1893, 0.1324, 0.5337], ["Si", 0.534, 0.5816, 0.1982], ["Si", 0.0101, 0.8924, 0.5993], ["O", 0.2711, 0.8138, 0.5925], ["Si", 0.4783, 0.6038, 0.4651], ["O", 0.844, 0.3649, 0.4602], ["Si", 0.1519, 0.1159, 0.073], ["O", 0.5452, 0.1626, 0.0462], ["O", 0.2463, 0.1273, 0.174], ["O", 0.2728, 0.9653, 0.773], ["Si", 0.6911, 0.1422, 0.6811], ["Si", 0.5875, 0.4538, 0.6323], ["O", 0.043, 0.2745, 0.2219], ["Si", 0.8104, 0.1937, 0.9008], ["O", 0.9626, 0.7072, 0.9414], ["O", 0.4449, 0.6632, 0.148], ["O", 0.3294, 0.4277, 0.2287], ["O", 0.4023, 0.7152, 0.9445], ["O", 0.5854, 0.0798, 0.2511], ["O", 0.0129, 0.4792, 0.1254], ["O", 0.386, 0.8414, 0.4325], ["Si", 0.5207, 0.9783, 0.2974], ["O", 0.3742, 0.2374, 0.6203], ["O", 0.4986, 0.893, 0.6347], ["O", 0.4426, 0.7052, 0.7254], ["Si", 0.0101, 0.6109, 0.8542], ["Si", 0.2391, 0.5125, 0.8955], ["Ba", 0.1867, 0.5765, 0.2353], ["O", 0.795, 0.7916, 0.0413], ["O", 0.9901, 0.6556, 0.7262], ["O", 0.0623, 0.9538, 0.4986], ["Si", 0.8854, 0.4832, 0.4135], ["O", 0.3922, 0.3047, 0.0345], ["O", 0.4687, 0.2253, 0.8366], ["O", 0.8733, 0.3095, 0.9071], ["O", 0.5739, 0.8664, 0.2516], ["Si", 0.5291, 0.7691, 0.6603]]}, "run_times": ["r²SCAN and HSE06 on the channel's crystal in our DFT code (4 atoms): 11 s on 16 vCPUs (Intel Xeon).", "melt, quench and vibrations of the glass with PET-MAD, 6 runs (113 atoms): 2,093 to 2,197 s each on 4 vCPUs (AMD EPYC).", "r²SCAN relaxation of the glass in our DFT code, 6 runs (113 atoms): 228 to 357 s each on 16 vCPUs (AMD EPYC, Intel Xeon).", "levels of the glass in our DFT code, once with HSE06 and twice with dielectric-dependent PBE0, 6 runs (113 atoms): 229 to 503 s each on 16 vCPUs (AMD EPYC, Intel Xeon).", "melt and quench of the insulator on the channel with PET-MAD, 10 runs (296 atoms): 803 to 2,143 s each on 16 vCPUs (AMD EPYC, Intel Xeon).", "r²SCAN relaxation of the stack in our DFT code, 10 runs (386 atoms): 440 to 1,525 s each on 16 vCPUs (AMD EPYC, Intel Xeon)."]}